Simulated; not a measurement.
{"formula": "ZnGaAlSe4", "space_group": "I-4", "property": "phonon spectrum", "method": {"name": "harmonic phonons by finite displacements in r²SCAN", "program": "The DFT code for the forces and phonopy 4.13 for the interpolation, with our own scripts for the force constants and sums", "known_error": "In our tests of r²SCAN on insulators without moments, the highest optical frequency at Γ, without any longitudinal shift, was typically 1.3% from the measured one (91 crystals) and the entropy at 298 K 1.2% (62), with nine in ten within about 6 and 4%, but one soft polar mode was 30% too low."}, "notes": ["The force constants are from frozen waves at 4 distinct wavevectors, on a superlattice that is at least 11 Å across.", "The LO–TO splitting is from Born charges and ε∞ found by perturbation theory with r²SCAN.", "The optical frequencies at Γ are without the shift of the longitudinal modes.", "The sums over the modes are given whether or not the crystal survives to each temperature, and leave out anharmonicity and thermal expansion.", "An instability between the calculated wavevectors could be missed, as could a weak one to a uniform strain.", "The Debye temperature is that of a Debye spectrum with the same mean frequency, and can lie far from the usual one, which rests on the sound waves.", "The dispersion's lines are in the reciprocal axes of the conventional cell, and run from Γ up to the wave that doubles the primitive cell. A point with * is interpolated, which is least sure for the lowest branches, and can make a real mode imaginary. At ζ = 0 the longitudinal modes have their shift for that direction.", "Wavevectors q are in the reciprocal axes of the conventional cell.", "The remaining notes are on the crystal's structure and ground state.", "The gap in r²SCAN is typically 20 to 30% too narrow, by our tests."], "values": {"has_imaginary_modes": false, "highest_frequency_cm-1": 382, "optical_frequencies_at_gamma_cm-1": [84, 84, 92, 114, 114, 140, 142, 185, 193, 193, 210, 216, 235, 235, 252, 331, 363, 363], "highest_longitudinal_frequency_at_gamma_cm-1": 382, "frequencies_at_zone_boundary_cm-1": {"q = (1/2, 1/2, 0)": [53, 57, 66, 69, 77, 82, 95, 108, 144, 168, 184, 192, 194, 203, 215, 235, 244, 255, 335, 370, 379], "q = (1/2, 0, 1/2)": [53, 70, 74, 83, 90, 95, 98, 111, 135, 151, 163, 191, 198, 207, 210, 242, 246, 254, 329, 371, 379], "q = (0, 0, 1)": [64, 64, 76, 83, 83, 90, 92, 92, 119, 151, 183, 192, 192, 202, 213, 238, 238, 274, 359, 376, 376]}, "dispersion_cm-1": {"(ζ, 0, 0)": {"ζ = 0": [0, 0, 0, 84, 86, 92, 114, 115, 140, 142, 185, 193, 200, 210, 216, 235, 252, 252, 331, 363, 382], "ζ = 1/4*": [38, 43, 53, 80, 86, 93, 109, 111, 139, 142, 178, 191, 205, 208, 211, 238, 249, 253, 328, 366, 380], "ζ = 1/2*": [61, 66, 71, 79, 90, 95, 103, 109, 134, 149, 168, 187, 200, 207, 211, 243, 246, 252, 330, 371, 378], "ζ = 3/4*": [66, 70, 76, 78, 84, 94, 96, 102, 126, 154, 175, 185, 194, 208, 211, 239, 244, 263, 347, 374, 377], "ζ = 1": [64, 64, 76, 83, 83, 90, 92, 92, 119, 151, 183, 192, 192, 202, 213, 238, 238, 274, 359, 376, 376]}, "(ζ, ζ, 0)": {"ζ = 0": [0, 0, 0, 84, 86, 92, 114, 115, 140, 142, 185, 193, 200, 210, 216, 235, 252, 252, 331, 363, 382], "ζ = 1/8*": [23, 31, 43, 84, 86, 90, 111, 113, 140, 142, 182, 192, 202, 209, 215, 236, 250, 253, 329, 365, 380], "ζ = 1/4*": [42, 59, 71, 76, 81, 88, 100, 108, 139, 147, 181, 190, 203, 209, 211, 237, 248, 253, 329, 370, 377], "ζ = 3/8*": [53, 63, 69, 74, 78, 85, 90, 108, 142, 158, 187, 189, 197, 206, 213, 237, 246, 254, 332, 371, 377], "ζ = 1/2": [53, 57, 66, 69, 77, 82, 95, 108, 144, 168, 184, 192, 194, 203, 215, 235, 244, 255, 335, 370, 379]}, "(0, 0, ζ)": {"ζ = 0": [0, 0, 0, 84, 84, 92, 114, 114, 142, 143, 185, 193, 193, 210, 222, 235, 235, 268, 359, 363, 363], "ζ = 1/4*": [21, 21, 31, 84, 84, 90, 111, 111, 135, 148, 187, 193, 193, 205, 223, 235, 235, 269, 359, 365, 365], "ζ = 1/2*": [40, 40, 59, 85, 85, 85, 104, 104, 128, 151, 191, 193, 193, 196, 221, 237, 237, 271, 359, 369, 369], "ζ = 3/4*": [56, 56, 76, 84, 84, 84, 96, 96, 122, 152, 186, 192, 192, 198, 216, 238, 238, 273, 359, 374, 374], "ζ = 1": [64, 64, 76, 83, 83, 90, 92, 92, 119, 151, 183, 192, 192, 202, 213, 238, 238, 274, 359, 376, 376]}}, "density_of_states": {"bin_width_cm-1": 20, "percent_of_modes": [0, 1, 6, 11, 15, 6, 3, 5, 4, 10, 10, 4, 10, 1, 0, 0, 4, 1, 9, 0]}, "mean_frequency_cm-1": 178, "mean_frequency_by_element_cm-1": {"Zn": 142, "Ga": 177, "Al": 315, "Se": 153}, "debye_temperature_of_the_mean_frequency_K": 341, "widest_gap_cm-1": 54, "branch_groups": [{"branches": 15, "range_cm-1": [0, 223], "kinetic_energy_percent": {"Se": 67, "Zn": 20}}, {"branches": 3, "range_cm-1": [235, 274], "kinetic_energy_percent": {"Ga": 51, "Se": 47}}, {"branches": 3, "range_cm-1": [328, 382], "kinetic_energy_percent": {"Al": 82, "Se": 16}}], "zero_point_energy_meV_per_atom": 33.1, "vibrational_free_energy_meV_per_atom": {"50 K": 32, "100 K": 28, "200 K": 9, "298 K": -22, "600 K": -157, "1000 K": -395}, "vibrational_entropy_J_per_K_mol_atoms": {"50 K": 4.2, "100 K": 12.1, "200 K": 25.0, "298 K": 33.9, "600 K": 50.6, "1000 K": 63.2}, "isochoric_heat_capacity_J_per_K_mol_atoms": {"50 K": 7.7, "100 K": 15.2, "200 K": 21.3, "298 K": 23.1, "600 K": 24.5, "1000 K": 24.8}, "isochoric_specific_heat_at_298_K_J_per_g_K": 0.339, "mean_on_site_force_constant_N_per_m": {"Zn": 94, "Ga": 157, "Al": 174, "Se": 136}, "rms_displacement_along_one_axis_at_298_K_Å": {"Zn": 0.112, "Ga": 0.098, "Al": 0.099, "Se": 0.098}, "rms_displacement_along_one_axis_at_0_K_Å": {"Zn": 0.049, "Ga": 0.044, "Al": 0.052, "Se": 0.043}, "rms_displacement_by_axis_at_298_K_Å": {"Zn": {"c": 0.116, "perpendicular to c": 0.11}, "Ga": {"c": 0.1, "perpendicular to c": 0.097}, "Al": {"c": 0.092, "perpendicular to c": 0.103}, "Se": {"c": 0.098, "perpendicular to c": 0.098}}}, "structure": {"cell": {"a": 5.573, "c": 10.901}, "sites": [["Zn", "2a", 0, 0, 0], ["Ga", "2b", 0, 0, 0.5], ["Al", "2c", 0, 0.5, 0.25], ["Se", "8g", 0.2385, 0.2542, 0.6327]], "relaxed_in": "r²SCAN", "starting_structure": "a calculated one, made by putting other elements into a structure from the Materials Project or the Crystallography Open Database and relaxing it with the learned potential PET-OMat"}, "ground_state": {"method": "r²SCAN", "program": "dft", "energy_above_hull_meV_per_atom": 2, "magnetic_order": "none"}, "notes_on_the_results": {"notes": ["The zone's boundary is listed only where a wave doubles the cell. The softest mode there has 60% of its kinetic energy on Se, 20% on Zn and 14% on Ga."]}, "run_times": {"this_property": ["r²SCAN single point, 51 runs: from 14 s (7 atoms, 128 k-points) to 56 s (14 atoms, 64 k-points) on 4 vCPUs (AMD EPYC), summing to 32 min.", "r²SCAN DFPT permittivity and Born charges with their ground state (7 atoms, 5×5×5 k-mesh, further k-points of its own for the field's response): 24 s on 16 vCPUs (Intel Xeon).", "phonopy, phonon spectrum and thermal properties from given force constants (7 atoms): 4 s on 4 vCPUs (AMD EPYC).", "phonopy, phonon density of states from given force constants (7 atoms): 3 s on 4 vCPUs (AMD EPYC).", "phonopy, phonon dispersion from given force constants (7 atoms): 2 s on 4 vCPUs (AMD EPYC).", "Together these used 2.3 vCPU-hours."]}}